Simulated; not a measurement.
{"formula": "WMnCo", "space_group": "Imma", "property": "magnetic moments under pressure", "method": {"name": "r²SCAN, from cells of slightly less and more volume with the shape and atoms relaxed, at 0 K", "program": "dft", "known_error": "In our tests of r²SCAN on three strongly magnetic metals, the net moment's fall with pressure was within 12% of the measured one in two of them, but three times too small in YFe₂, and in 29 crystals whose d ln m/d ln V was 1 or more, another meta-GGA found no magnetic order in half, and typically differed by a factor of two in the rest."}, "notes": ["r²SCAN can give V, Cr or Mn moments that are too large, or that the real metal lacks, and may then make it far too soft. In one test, on ten metals in which a third or more of the atoms were of those elements and had at least 1 μB, three bulk moduli were 24 to 43% below the measured ones, and the rest within 18%.", "The values leave out spin–orbit coupling.", "The remaining notes are on the crystal's structure and ground state.", "r²SCAN puts the magnetic metals Cr, Fe and Co too low in energy beside many of their compounds, so one that has been made can seem unstable, most of all where that element is among its competing phases.", "r²SCAN can give a metal moments that are too large, or that the real one lacks, and can choose the wrong order."], "values": {"log_moment_slope_with_log_volume": 1.65, "hydrostatic_bulk_modulus_GPa": 244}, "structure": {"cell": {"a": 4.673, "b": 4.79, "c": 6.683}, "sites": [["W", "4e", 0, 0.25, 0.6281], ["Mn", "4c", 0.25, 0.25, 0.25], ["Co", "4a", 0, 0, 0]], "relaxed_in": "r²SCAN", "starting_structure": "a calculated one from the Alexandria database"}, "ground_state": {"method": "r²SCAN", "program": "dft", "energy_above_hull_meV_per_atom": 188, "magnetic_order": "antiferromagnetic"}, "notes_on_the_results": {"notes": ["With 2% less and more volume (steps of 0.02 in ln V), and the shape and atoms relaxed, in the same magnetic order, the pressure changes by +5.12 and −4.65 GPa, which is a bulk modulus of 244 GPa. Each 1% of volume changes a by 0.36%, b by 0.33% and c by 0.31%.", "The integral of the spin density's size, which is 1.16 μB per atom, changes by −3.33% when squeezed and by +3.25% when stretched, so d ln m/d ln V is 1.65.", "The remaining notes are on the crystal's structure and ground state.", "The crystal's relaxation began in space group Ima2 with 6 atoms in the primitive cell, and ended within 0.03 Å of the higher symmetry of space group Imma."]}, "run_times": {"this_property": ["r²SCAN relaxation in a fixed cell, 6 runs (6 atoms, 1,152 k-points, spin-polarised): from 20 s (3 steps) to 51 s (1 step) on 16 vCPUs, summing to 3.8 min."]}}